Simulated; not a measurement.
{"formula": "Tl3CaPu2Te6", "space_group": "C2/m", "property": "magnetic ground state among collinear orders", "method": {"name": "r²SCAN+rVV10", "program": "dft", "known_error": "On compounds of Ce, Yb and the actinides in our tests, it told rightly whether a magnet has a net moment or is an antiferromagnet in 29 of 41, and gave moments to 30 of 43 that have no magnetic order."}, "notes": ["The moments are spins alone, and a site's is that within a sphere whose radius is about 0.4 of its atom's shortest bond.", "A label such as Te1 counts that element's sites, in the structure's order.", "The values with spin–orbit coupling rest on a further run, with no atom moved and the spins started along c. All the others leave it out. A small change in an actinide's spin doesn't show that the coupling matters little.", "A partly filled 5f shell has several states in r²SCAN, and a calculation can end in one that is up to 0.1 eV per atom above the lowest, with another gap and another ranking of the magnetic orders. In our tests, r²SCAN's volumes for metals with moments on plutonium ran from 6% too small to 10% too large.", "The moments on plutonium are the spins alone, without the orbital moment, which opposes the spin and is usually as large or larger. The real moments on plutonium, and their order, may be quite different, and in many such metals they vanish. With five 5f electrons plutonium's real moment is about 1 μB at most, and with six it is zero, so a larger spin here doesn't mean a larger real moment.", "DFT can miss strong correlation in the 5f bands of plutonium, so the real states at the Fermi level may be quite different.", "r²SCAN+rVV10 can give a metal moments that are too large, or that the real one lacks, and can choose the wrong order."], "caution": "Some of these results are doubtful; see the notes after them.", "structure": {"cell": {"a": 7.8, "b": 13.427, "c": 8.412, "beta": 107.87}, "sites": [["Tl", "2a", 0, 0, 0], ["Tl", "4g", 0, 0.3359, 0], ["Ca", "2d", 0, 0.5, 0.5], ["Pu", "4h", 0, 0.1674, 0.5], ["Te", "4i", 0.2297, 0, 0.7157], ["Te", "8j", 0.2449, 0.3292, 0.7206]], "relaxed_in": "r²SCAN+rVV10", "starting_structure": "a calculated one from the Alexandria database"}, "values": {"magnetic_order": "antiferromagnetic", "kind_of_order_is_decided_in_this_method": true, "net_moment_μB_per_formula_unit": 0.0, "site_moments_μB": {"Pu": [4.79, -4.79], "Te1": [0.11, -0.11], "Te2": [0.1, -0.1, 0.0]}, "with_spin_orbit": {"sizes_of_spin_moments_μB": {"Pu": 4.57}}, "without_it_on_the_same_k_points": {"sizes_of_spin_moments_μB": {"Pu": 4.79}}, "list_of_orders_from_another_structure_or_filling": [{"order": "the ground state's order (spins opposed in half of the Pu–Pu pairs at 4.47 Å, none at 4.54 Å and half at 8.39 Å)", "energy_meV_per_magnetic_atom": -25}, {"order": "spins opposed in half of the Pu–Pu pairs at 4.47 Å, all at 4.54 Å and half at 8.39 Å", "energy_meV_per_magnetic_atom": -17.6}, {"order": "spins opposed in none of the Pu–Pu pairs at 4.47 Å, all at 4.54 Å and none at 8.39 Å", "energy_meV_per_magnetic_atom": -8.2}, {"order": "spins opposed in none of the Pu–Pu pairs at 4.47 Å, all at 4.54 Å and all at 8.39 Å", "energy_meV_per_magnetic_atom": -8.2}, {"order": "parallel spins", "energy_meV_per_magnetic_atom": 0}, {"order": "spins opposed in all of the Pu–Pu pairs at 4.47 Å, none at 4.54 Å and none at 8.39 Å", "energy_meV_per_magnetic_atom": 1.9}]}, "ground_state": {"method": "r²SCAN+rVV10", "program": "dft", "energy_above_hull_meV_per_atom": 18}, "notes_on_the_results": {"notes": ["By their coarse meshes of k-points, the list's energies can be several meV off.", "The runs in the list of orders had another structure, spin state or filling of the orbitals than the ground state, so their energies don't measure the coupling of its spins.", "Spins are opposed in 1/3 of the Pu–Pu pairs at 4.49 Å. The spins form (1 1 −1) layers 2.0 to 3.9 Å apart, two up and two down.", "This is the lowest state found from ten collinear starts. The list's distances and energies, per Pu, are from rougher runs with fewer k-points, on the structure to which parallel spins first relaxed. With the two compared states relaxed and with the full k-points, this state lies 6.9 meV per Pu below parallel spins. The list leaves out further states, from −6.8 up.", "Parallel spins gain 23 meV per Pu by a distortion that changes the crystal's symmetry, to which an opposed order led, and the comparison allows for that. Much of that gain may come from another filling of the f orbitals, and not from the atoms' moves.", "In its magnetic order, a distortion strains the crystal by up to 0.7%, which is averaged out in the structure that is given."]}}